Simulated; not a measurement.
{"material": "amorphous SiO₂/largely crystalline HfO₂ with an oxide layer of 75% W and 25% Ce", "family": "dipole layers between amorphous silica and largely crystalline hafnia", "design": {"dopant": "W", "codopant": "Ce", "share": 25}, "added_cations_1e14_per_cm2": {"Ce": 1.81, "W": 5.44}, "method": "Learned potentials made this structure. NEP89 quenched the two films, and PET-MAD relaxed them, and then, with every mass set to 25 u, melted the middle of the stack at 5000 K, held it at 3200 K for 4.5 ps, cooled it to 1400 K in 9 ps and then to 100 K, and relaxed it. r²SCAN at 500 eV (PAW, Γ point, dipole correction) then relaxed it for up to 12 steps, towards 0.12 eV/Å. Atoms tagged 0 stayed where the potentials put them, and those tagged 2 moved as one body. The undoped stacks' and crystalline oxides' values were calculated beforehand in the DFT code, with the same PAW files. A threshold shift is the vacuum step of a blank, which is the same stack with a layer of HfO₂, less this stack's.", "check_against_measurements": "This method missed its check: for six elements, differences between mean shifts were 0.32 V off, where 0.25 was allowed and predicting no change gives 0.44. That supports a large change's direction, and not its size. The other quantities are unchecked. No measured shift was compared for Ce. No measured shift was compared for W.", "limits": "There is no silicon channel, gate metal or fixed charge, and the layer was put at the interface by hand. The potentials have no explicit long-range electrostatics. PET-MAD's energies favour large dipoles more than r²SCAN's do, so it probably exaggerates differences between layers. The slab's free faces can set its gap. The melt's height is fixed by an assumed volume for each oxide, which the added thickness mostly repeats.", "note": "This is one small glass. Its step scatters from glass to glass by 0.6 to 1.2 V, depending on the layer, so only the mean of many is a prediction. A state's shares are as the DFT code divides it among the atoms, and another division would give other shares.", "zero_of_the_shifts": "The blank only adds HfO₂ to HfO₂, which should shift nothing, yet its vacuum step lies 0.26 ± 0.05 V from that of the stack with no layer, for an unknown cause. So the zero of these shifts is unsure by about that much, and those from the blank were mostly more negative than the measured ones.", "threshold_shift_of_all_cells_V": {"mean": -0.38, "standard_error": 0.066, "cells": 123, "mean_from_the_stack_with_no_layer": -0.108}, "r2SCAN": {"vacuum_step_hafnia_less_silica_eV": -0.922, "slab_gap_eV": 1.356, "highest_filled_state_shares": {"O": 0.95, "Si": 0.0, "Hf": 0.05, "W": 0.0, "Ce": 0.0}, "lowest_empty_state_shares": {"O": 0.03, "Si": 0.0, "Hf": 0.0, "W": 0.0, "Ce": 0.97}, "threshold_shift_V": -0.493, "largest_force_left_eV_per_angstrom": 0.734, "dopants": {"Ce": {"effective_coordination_number": 3.75, "oxygen_bond_angstrom": 2.093, "share_of_its_oxygens_on_Si": 0.44, "share_of_its_oxygens_on_Hf": 0.0}, "W": {"effective_coordination_number": 4.13, "oxygen_bond_angstrom": 1.801, "share_of_its_oxygens_on_Si": 0.22, "share_of_its_oxygens_on_Hf": 0.26}}, "Si_O_Si_bridges": 44, "oxygens_on_one_Si": 8, "O_O_bonds": 0}, "structure_from_the_learned_potentials": {"cell_angstrom": [10.5, 10.5, 30.0], "elements": "O O O O O Si Si O Si Si Si O Si Si O O O Si O Si Si O O Si Si Si O O O O O Si O O O O O O O O Si O O O Si O O O O O O O O Si O O O Si Si O Si Si Si O Si O Si O O O O O Hf O O O Hf O Hf O O O O O O O Hf O O O Hf Hf O O O O Hf O O O O O O Hf Hf O Hf O Hf O O Hf O O Hf Hf O O Hf O Hf O Hf O Hf O Hf O O Hf O Hf O O Hf O O O O O O O Hf Hf O O O O O O O W W O O O O O Ce O W O O O O W O O Ce W W O O O", "tags": "101011000000111100101101001100010011001110100001010111001011010010110110211222221212112212212221212111111112222111222112211211122212121221211211111111111111111111111111111111", "positions_angstrom": [[9.305, 7.235, 10.2], [6.463, 9.793, 5.029], [8.228, 5.228, 11.992], [7.145, 3.904, 5.41], [8.062, 2.272, 12.126], [9.298, 0.733, 8.762], [5.062, 9.721, 5.867], [4.737, 3.018, 5.953], [2.286, 0.317, 5.947], [1.471, 7.931, 7.216], [6.609, 5.971, 8.302], [3.157, 4.156, 7.683], [2.391, 5.335, 11.795], [8.472, 5.865, 10.509], [1.082, 8.067, 8.86], [3.491, 4.383, 12.518], [5.326, 6.929, 7.928], [5.747, 4.28, 6.145], [10.288, 9.403, 17.243], [3.699, 2.698, 7.143], [10.408, 8.447, 9.951], [4.739, 2.704, 10.976], [3.79, 0.089, 5.311], [4.7, 3.337, 12.46], [8.681, 3.822, 5.978], [6.807, 9.943, 8.296], [9.712, 9.824, 9.421], [4.566, 7.119, 14.272], [4.597, 8.189, 5.757], [6.177, 4.528, 7.696], [0.676, 4.201, 8.322], [3.918, 1.879, 9.853], [8.748, 3.639, 7.598], [8.982, 10.395, 5.09], [5.993, 5.741, 17.368], [6.97, 5.982, 9.867], [1.889, 9.407, 6.658], [8.011, 6.479, 7.582], [9.802, 2.098, 9.49], [7.66, 0.764, 8.734], [2.153, 4.051, 8.994], [4.516, 2.015, 8.362], [0.086, 2.408, 17.5], [9.978, 0.842, 7.306], [9.97, 1.032, 5.69], [5.452, 10.163, 7.406], [8.366, 7.775, 5.267], [2.43, 2.575, 9.715], [2.732, 6.909, 6.964], [0.35, 8.831, 11.485], [0.962, 0.732, 5.083], [0.922, 5.126, 12.408], [4.061, 0.312, 10.268], [9.8, 8.901, 12.764], [9.45, 2.54, 5.331], [2.49, 1.681, 6.82], [4.674, 8.746, 11.752], [7.912, 9.303, 5.608], [5.303, 9.906, 10.835], [6.248, 9.268, 9.664], [9.066, 6.73, 6.322], [7.765, 3.805, 12.717], [4.341, 6.862, 6.618], [4.889, 5.607, 5.713], [7.623, 0.746, 12.505], [9.337, 5.275, 5.64], [9.763, 3.588, 8.831], [10.423, 7.455, 15.594], [0.046, 7.358, 6.652], [2.41, 5.138, 10.168], [9.274, 4.628, 9.907], [7.828, 9.237, 7.242], [9.614, 9.377, 23.431], [1.62, 2.358, 21.094], [4.429, 4.079, 19.409], [0.227, 0.627, 23.151], [6.946, 7.626, 24.522], [5.794, 2.377, 24.961], [4.355, 2.375, 23.442], [2.986, 9.368, 24.904], [9.36, 0.626, 19.389], [0.542, 5.877, 24.967], [1.966, 5.734, 15.285], [5.795, 5.88, 24.961], [6.823, 2.462, 20.924], [9.369, 4.141, 19.408], [6.946, 4.127, 24.527], [2.985, 5.871, 24.915], [4.098, 9.404, 21.333], [0.228, 4.125, 23.154], [9.612, 2.377, 23.434], [2.665, 7.652, 20.852], [2.949, 0.625, 22.956], [5.475, 4.125, 23.145], [2.986, 2.367, 24.92], [6.817, 9.32, 21.149], [9.613, 5.877, 23.43], [4.103, 0.6, 19.336], [0.543, 2.374, 24.971], [6.591, 0.532, 19.285], [9.355, 2.361, 21.296], [8.662, 3.959, 14.037], [8.458, 5.174, 16.405], [5.358, 2.227, 19.553], [0.147, 9.438, 19.562], [4.56, 9.866, 14.086], [0.205, 5.784, 19.687], [5.476, 7.623, 23.136], [4.357, 5.873, 23.441], [2.952, 7.613, 22.955], [8.233, 2.38, 24.899], [7.914, 7.59, 20.767], [10.334, 9.638, 14.147], [4.114, 5.948, 21.18], [1.694, 7.622, 24.54], [1.693, 4.122, 24.547], [8.202, 4.127, 22.942], [0.747, 3.308, 14.871], [5.093, 6.085, 19.272], [8.202, 0.631, 22.942], [6.943, 0.627, 24.524], [9.293, 5.919, 21.3], [2.693, 0.627, 20.827], [8.234, 9.377, 24.892], [2.832, 4.107, 20.814], [1.405, 4.102, 19.381], [7.985, 0.611, 20.803], [2.95, 4.114, 22.963], [0.544, 9.374, 24.968], [4.359, 9.373, 23.433], [6.23, 3.42, 15.551], [1.695, 0.623, 24.542], [1.338, 0.602, 19.261], [0.23, 7.627, 23.146], [8.035, 4.111, 20.855], [5.795, 9.377, 24.954], [8.234, 5.881, 24.894], [1.552, 9.393, 21.09], [8.204, 7.625, 22.939], [9.345, 9.306, 21.215], [6.578, 7.816, 19.069], [5.473, 0.627, 23.14], [0.169, 2.362, 19.605], [5.378, 9.431, 19.726], [7.374, 8.678, 16.044], [1.459, 0.431, 15.756], [2.197, 8.66, 14.127], [7.102, 0.822, 14.099], [3.312, 5.888, 17.809], [6.811, 5.705, 20.46], [4.411, 2.174, 13.614], [6.945, 4.298, 16.854], [0.72, 9.132, 15.713], [2.198, 8.29, 16.64], [9.426, 7.39, 13.17], [5.126, 0.931, 16.274], [6.248, 0.383, 11.725], [2.857, 6.867, 12.126], [10.178, 5.458, 14.093], [2.799, 2.814, 16.758], [3.653, 8.114, 13.249], [0.414, 5.822, 17.599], [6.865, 3.254, 18.329], [4.052, 7.835, 19.341], [8.654, 10.024, 12.317], [5.316, 0.872, 14.584], [1.611, 5.863, 21.147], [1.271, 7.624, 19.312], [8.282, 7.542, 17.112], [1.282, 2.255, 16.182], [1.939, 6.455, 16.878], [6.149, 3.941, 12.791], [4.136, 2.332, 21.272], [9.242, 7.584, 19.231]]}, "structure_after_r2SCAN": {"cell_angstrom": [10.5, 10.5, 30.0], "elements": "O O O O O Si Si O Si Si Si O Si Si O O O Si O Si Si O O Si Si Si O O O O O Si O O O O O O O O Si O O O Si O O O O O O O O Si O O O Si Si O Si Si Si O Si O Si O O O O O Hf O O O Hf O Hf O O O O O O O Hf O O O Hf Hf O O O O Hf O O O O O O Hf Hf O Hf O Hf O O Hf O O Hf Hf O O Hf O Hf O Hf O Hf O Hf O O Hf O Hf O O Hf O O O O O O O Hf Hf O O O O O O O W W O O O O O Ce O W O O O O W O O Ce W W O O O", "tags": "101011000000111100101101001100010011001110100001010111001011010010110110211222221212112212212221212111111112222111222112211211122212121221211211111111111111111111111111111111", "positions_angstrom": [[9.359, 7.306, 10.137], [6.463, 9.793, 5.029], [8.377, 5.476, 12.013], [7.145, 3.904, 5.41], [8.162, 2.578, 12.039], [9.28, 0.77, 8.75], [5.062, 9.721, 5.867], [4.737, 3.018, 5.953], [2.286, 0.317, 5.947], [1.471, 7.931, 7.216], [6.609, 5.971, 8.302], [3.157, 4.156, 7.683], [2.439, 5.556, 11.737], [8.524, 5.962, 10.467], [1.119, 8.113, 8.845], [3.496, 4.543, 12.456], [5.326, 6.929, 7.928], [5.747, 4.28, 6.145], [10.479, 9.963, 17.014], [3.699, 2.698, 7.143], [10.445, 8.522, 9.916], [4.78, 2.904, 10.888], [3.79, 0.089, 5.311], [4.761, 3.564, 12.364], [8.681, 3.822, 5.978], [6.807, 9.943, 8.296], [9.698, 9.856, 9.378], [4.558, 7.373, 14.368], [4.597, 8.189, 5.757], [6.177, 4.528, 7.696], [0.676, 4.201, 8.322], [3.942, 1.979, 9.868], [8.748, 3.639, 7.598], [8.982, 10.395, 5.09], [6.326, 6.436, 17.216], [6.999, 6.023, 9.862], [1.889, 9.407, 6.658], [8.011, 6.479, 7.582], [9.789, 2.122, 9.492], [7.647, 0.795, 8.686], [2.158, 4.104, 8.998], [4.516, 2.015, 8.362], [0.276, 2.933, 17.256], [9.978, 0.842, 7.306], [9.97, 1.032, 5.69], [5.452, 10.163, 7.406], [8.366, 7.775, 5.267], [2.442, 2.645, 9.739], [2.732, 6.909, 6.964], [0.405, 8.966, 11.42], [0.962, 0.732, 5.083], [0.949, 5.515, 12.334], [4.113, 0.435, 10.359], [9.864, 9.226, 12.68], [9.45, 2.54, 5.331], [2.49, 1.681, 6.82], [4.924, 8.921, 11.835], [7.912, 9.303, 5.608], [5.42, 10.088, 10.859], [6.281, 9.337, 9.694], [9.066, 6.73, 6.322], [7.821, 4.067, 12.702], [4.341, 6.862, 6.618], [4.889, 5.607, 5.713], [7.734, 1.054, 12.408], [9.337, 5.275, 5.64], [9.757, 3.611, 8.837], [10.662, 7.948, 15.407], [0.046, 7.358, 6.652], [2.426, 5.251, 10.115], [9.258, 4.664, 9.901], [7.828, 9.237, 7.242], [9.845, 9.978, 23.174], [1.839, 2.949, 20.853], [4.654, 4.689, 19.15], [0.458, 1.228, 22.895], [7.177, 8.228, 24.265], [6.025, 2.978, 24.704], [4.586, 2.976, 23.185], [3.217, 9.97, 24.647], [9.572, 1.216, 19.148], [0.773, 6.479, 24.71], [2.114, 6.181, 15.004], [6.026, 6.482, 24.704], [7.058, 3.108, 20.574], [9.565, 4.737, 19.127], [7.178, 4.729, 24.27], [3.216, 6.473, 24.658], [4.316, 10.014, 21.078], [0.459, 4.726, 22.898], [9.842, 2.978, 23.177], [2.874, 8.254, 20.604], [3.18, 1.227, 22.699], [5.706, 4.726, 22.889], [3.217, 2.969, 24.663], [7.037, 9.938, 20.908], [9.844, 6.478, 23.173], [4.316, 1.202, 19.065], [0.774, 2.976, 24.714], [6.811, 1.127, 19.034], [9.576, 2.972, 21.042], [8.617, 4.203, 14.081], [8.633, 5.905, 16.028], [5.578, 2.827, 19.234], [0.374, 10.034, 19.318], [4.681, 10.057, 14.136], [0.431, 6.378, 19.427], [5.707, 8.224, 22.879], [4.588, 6.474, 23.184], [3.183, 8.214, 22.699], [8.464, 2.982, 24.642], [8.144, 8.204, 20.518], [10.472, 10.07, 13.953], [4.342, 6.543, 20.938], [1.926, 8.224, 24.284], [1.924, 4.723, 24.29], [8.433, 4.728, 22.685], [0.819, 3.768, 14.614], [5.312, 6.684, 19.059], [8.433, 1.232, 22.685], [7.174, 1.229, 24.268], [9.532, 6.523, 21.042], [2.924, 1.23, 20.571], [8.464, 9.979, 24.635], [3.058, 4.691, 20.559], [1.625, 4.677, 19.134], [8.194, 1.226, 20.545], [3.181, 4.716, 22.706], [0.774, 9.976, 24.712], [4.59, 9.975, 23.176], [6.054, 4.427, 15.252], [1.926, 1.224, 24.286], [1.557, 1.199, 19.012], [0.461, 8.229, 22.89], [8.278, 4.734, 20.615], [6.026, 9.978, 24.698], [8.465, 6.482, 24.637], [1.773, 10.0, 20.843], [8.435, 8.226, 22.683], [9.565, 9.882, 20.947], [6.8, 8.443, 18.852], [5.704, 1.228, 22.883], [0.388, 2.956, 19.365], [5.594, 10.036, 19.483], [7.416, 9.392, 15.91], [1.654, 0.936, 15.461], [2.299, 9.052, 13.871], [7.232, 1.15, 13.997], [3.566, 6.453, 17.5], [7.046, 6.311, 20.204], [4.572, 2.382, 13.514], [7.102, 4.974, 16.499], [0.923, 9.617, 15.512], [2.424, 8.819, 16.402], [9.36, 7.783, 13.177], [5.327, 1.406, 16.166], [6.359, 0.65, 11.643], [3.039, 7.056, 12.029], [10.172, 5.84, 14.042], [2.948, 3.361, 16.44], [3.766, 8.313, 13.198], [0.678, 6.345, 17.356], [6.993, 3.771, 17.842], [4.264, 8.423, 19.105], [8.762, 10.349, 12.161], [5.453, 1.09, 14.502], [1.844, 6.448, 20.881], [1.465, 8.222, 19.088], [8.368, 8.214, 16.902], [1.435, 2.744, 15.92], [2.166, 6.959, 16.571], [6.206, 4.221, 12.594], [4.371, 2.928, 20.995], [9.433, 8.145, 18.947]]}, "run_times": ["melt and quench of 2 cells with the learned potential PET-MAD, 64 runs (174 atoms): 2,205 to 5,605 s each on 4 vCPUs (AMD EPYC, Intel Xeon).", "r²SCAN relaxation, 128 runs (174 atoms): 479 to 16,549 s each on 16 vCPUs (AMD EPYC, Intel Xeon).", "HSE06 single point, 4 runs (174 atoms): 662 to 1,140 s each on 16 vCPUs (AMD EPYC, Intel Xeon)."]}